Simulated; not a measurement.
{"formula": "Cs3H2Br", "space_group": "P-3m1", "property": "refractive index and optical absorption", "method": {"name": "r²SCAN+rVV10 by independent particles, moved to HSE06's gap, without excitons, local fields, phonons or spin–orbit coupling", "program": "dft", "known_error": "In our tests on 54 crystals with direct gaps over 1.2 eV, it missed the refractive index measured below the gap by 3% on average, while Abbe numbers were about a quarter too high, and absorption near the edge was often only half the measured."}, "notes": ["The onsets share the error of HSE06's gap. In our tests on 150 semiconductors to which it gave 1 to 4 eV, HSE06 missed the measured gap by 0.3 eV on average, and was up to about 1 eV too narrow in ionic ones.", "The remaining notes are on the crystal's structure and ground state.", "The gap in r²SCAN+rVV10 is typically 20 to 30% too narrow, by our tests."], "structure": {"cell": {"a": 4.672, "c": 11.492}, "sites": [["Cs", "1a", 0, 0, 0], ["Cs", "2d", "1/3", "2/3", 0.2991], ["H", "2d", "1/3", "2/3", 0.8503], ["Br", "1b", 0, 0, 0.5]], "relaxed_in": "r²SCAN+rVV10", "starting_structure": "a calculated one from the Open Quantum Materials Database"}, "values": {"refractive_index_at_long_wavelengths": 1.67, "electronic_permittivity": 2.79, "refractive_index_at_589_nm": 1.71, "refractive_index_at_589_nm_by_polarisation": {"across c": 1.71, "along c": 1.72}, "birefringence_at_long_wavelengths": 0.01, "birefringence_at_589_nm": 0.013, "abbe_number": 22, "onset_of_direct_absorption_at_1_per_μm_eV": 3.81, "onset_above_band_gap_eV": 0.11, "onset_of_direct_absorption_at_10_per_μm_eV": 4.23, "direct_absorption_at_589_nm_per_μm": 0, "efficiency_of_an_ideal_solar_cell_0.5_μm_thick_by_direct_absorption_percent": 0.3}, "ground_state": {"method": "r²SCAN+rVV10", "program": "dft", "energy_above_hull_meV_per_atom": 32, "magnetic_order": "none"}, "notes_on_the_results": {"notes": ["Every transition is moved up by 0.70 eV, which makes the least direct gap 3.75 eV, as in HSE06. The band gap in HSE06 is 3.70 eV, and without phonons nothing is absorbed between the two.", "The transition across r²SCAN+rVV10's least direct gap, at Γ, is allowed: its Kane energy 2|p|²/m is 1.20 eV, as a mean over polarisations (0.00 across c and 3.6 along c).", "Some polarisation reaches 1 per μm at 3.76 eV, and at 3.94 eV all of them do, a spread of 0.19 eV. By axis, it is first reached at 3.94 eV across c and 3.76 eV along c.", "Up to 11 eV, the mean ε₂, smoothed by 0.1 eV, has 5 peaks, of which the lowest in energy and the most prominent are 1.3 at 4.8 eV, 2.4 at 6.5 eV, 2.9 at 7.8 eV and 2.2 at 9.1 eV."]}, "run_times": {"this_property": ["HSE06 single point with band energies (6 atoms, 50 k-points, bands at 4 k-points): 14 s on 16 vCPUs (Intel Xeon).", "r²SCAN+rVV10 single point with independent-particle optics (6 atoms, 72 k-points, 56 bands, k·p interpolation between the k-points): 16 s on 4 vCPUs (Intel Xeon).", "r²SCAN+rVV10 single point with independent-particle optics (6 atoms, 72 k-points, 1 k-point for the optics, 16 empty bands): 26 s on 4 vCPUs (Intel Xeon).", "Together these used 6.5 vCPU-minutes."]}}